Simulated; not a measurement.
{"property": "energy of a planar fault", "host": "ZnSe", "host_structure": "zinc-blende", "fault": "intrinsic stacking fault on (1 1 1)", "series": ["The intrinsic stacking fault on (1 1 1) in zinc-blende crystals", "Planar faults in zinc-blende ZnSe"], "definition": "The energy is the excess over the perfect crystal, for each unit of the fault's area.", "method": "r²SCAN, with plane waves and PAW, in a periodic cell of 28 atoms with no vacuum, and one fault in its 46 Å. The stacking defines the structure, so none was searched for. The atoms and the cell relaxed along the normal, keeping the threefold symmetry. The plane waves faded out smoothly about a cutoff of 450 eV, with Gaussian smearing of 0.01 eV, and energies are taken to zero width. It was relaxed on 7×7×1 k-points, and its energy is on 12×12×1. The DFT code's search for lower electronic states ran on each final structure, and included magnetic ones. HSE06, PBEsol and LDA repeated it as single points on r²SCAN's structures, at 300, 300 and 300 eV. The structures were scaled by 0.994 for PBEsol and 0.983 for LDA, which brings the pure host to that functional's own volume. HSE06 took the coarser mesh, and its energies add r²SCAN's change from that to the finer one. TASK gave band edges alone. There is no spin–orbit coupling, and no vibration or temperature. Neighbours are listed out to 2.99 Å, or to 1.22 times the nearest one's distance if that is more.", "known_errors": "Against measured intrinsic, I2 and single Shockley faults in 20 semiconductors, the median error was 10% (6 mJ/m²) in r²SCAN, 11% in HSE06, 18% in PBEsol and 29% in LDA. r²SCAN missed by a factor of 1.7 to 4.6 in ZnO, where it was low, and in GaN, InN, BeO, ZnS and ZnSe, where it was high. Other stackings' energies weren't checked. Cells half as long again moved 14 faults' energies by 1.2 mJ/m² (0.5%) on average, and at most by 9 (2.5%).", "fault_energy_mJ_per_m2": {"r2SCAN": 19.0, "HSE06": 13.2, "PBEsol": 19.6, "LDA": 23.0}, "agreement": "The methods agree on the sign. They span 9.8, or 52% of their mean size.", "beyond_DFT": {"about": "The random-phase approximation on r²SCAN's orbitals, in the DFT code, for unrelaxed and evenly spaced layers in a cell of 16 atoms, on 9×9×2 k-points, at 570 eV with screening to 300. The estimate adds its difference from r²SCAN there to r²SCAN's relaxed energy. On 19 measured faults such estimates had a median error of 16% (4 mJ/m²), against about 10% for r²SCAN.", "in_that_cell_mJ_per_m2": {"r2SCAN": 19.4, "RPA": 13.7}, "RPA_estimate_mJ_per_m2": 13.3}, "band_edges": {"about": "These are one-electron levels of the repeated cell, with no exciton. Each shift is from the perfect crystal's edge, aligned by the atoms' potentials midway between faults, and a narrowing over the gap means that the bands overlap. r²SCAN looked for the edges at the crystal's valleys and along lines of the plane's zone, and the other functionals took its best k-points, which are in the cell's first two reciprocal vectors. A share is a level's within 4 Å of a fault's middle, where 21% of the atoms lie. A level that the fault binds weakly or repels depends on the faults' spacing, and on the field that their steps of potential leave between them. A shift away from the gap comes from the repetition, and a lone fault has none. Against 12 measured falls of an exciton's energy at stacking faults, HSE06's narrowing had a median error of 23% (0.03 eV). It was within 15% for six of seven faults in 4H-SiC and 78% too large for the (4,1) fault, and 31 to 52% too small in GaN, ZnO and GaAs. Other boundaries' levels weren't checked. Cells half as long again moved five narrowings by 0.02 eV (14%) on average, and more than doubled 3C-SiC's, which is polar.", "HSE06": {"perfect_gap_eV": 2.42, "narrowing_eV": -0.003, "last_filled_level": {"shift_eV": 0.006, "share_near_a_fault": 0.32, "k_in_the_plane": [0.0, 0.0]}, "first_empty_level": {"shift_eV": 0.009, "share_near_a_fault": 0.19, "k_in_the_plane": [0.0, 0.0]}}, "r2SCAN": {"perfect_gap_eV": 1.875, "narrowing_eV": -0.004, "last_filled_level": {"shift_eV": 0.005, "share_near_a_fault": 0.3, "k_in_the_plane": [0.0, 0.0]}, "first_empty_level": {"shift_eV": 0.009, "share_near_a_fault": 0.19, "k_in_the_plane": [0.0, 0.0]}}, "TASK": {"perfect_gap_eV": 2.937, "narrowing_eV": -0.006, "last_filled_level": {"shift_eV": 0.005, "share_near_a_fault": 0.29, "k_in_the_plane": [0.0, 0.0]}, "first_empty_level": {"shift_eV": 0.011, "share_near_a_fault": 0.17, "k_in_the_plane": [0.0, 0.0]}}, "agreement_on_the_narrowing": "Every method is within 0.01 of zero."}, "rise_in_an_electron's_potential_energy_across_the_fault_towards_the_cation_face_eV": {"r2SCAN": 0.013, "HSE06": 0.017, "PBEsol": 0.008, "LDA": 0.001}, "at_the_fault_r2SCAN": {"energy_for_each_cell_of_the_plane_meV": 16.5, "area_of_that_cell_ang2": 13.9, "on_the_coarser_mesh_mJ_per_m2": 18.9, "expansion_along_the_normal_ang": 0.024, "before_relaxing_mJ_per_m2": 19.4, "layers_by_cubic_or_hexagonal_stacking": "cccccchhcccccc", "nearest_inequivalent_atoms": [{"element": "Se", "height_ang": -3.69, "stacking": "cubic", "neighbours_ang": "4 Zn at 2.455", "bader_charge_e": -0.84}, {"element": "Zn", "height_ang": -2.87, "stacking": "hexagonal", "neighbours_ang": "4 Se at 2.456", "bader_charge_e": 0.84}, {"element": "Se", "height_ang": -0.41, "stacking": "hexagonal", "neighbours_ang": "4 Zn at 2.457", "bader_charge_e": -0.84}, {"element": "Zn", "height_ang": 0.41, "stacking": "hexagonal", "neighbours_ang": "4 Se at 2.457", "bader_charge_e": 0.84}, {"element": "Se", "height_ang": 2.87, "stacking": "hexagonal", "neighbours_ang": "4 Zn at 2.455", "bader_charge_e": -0.84}, {"element": "Zn", "height_ang": 3.69, "stacking": "cubic", "neighbours_ang": "4 Se at 2.454", "bader_charge_e": 0.84}]}, "perfect_crystal_r2SCAN": {"space_group": "F-43m (216)", "unstrained_cell_to_which_the_indices_refer": {"a_ang": 5.667, "b_ang": 5.667, "c_ang": 5.667, "alpha": 90.0, "beta": 90.0, "gamma": 90.0}, "bulk_modulus_at_fixed_shape_and_sites_GPa": 65, "unstrained_gap_eV": 1.88, "atoms": [{"element": "Se", "neighbours_ang": "4 Zn at 2.454", "bader_charge_e": -0.84}, {"element": "Zn", "neighbours_ang": "4 Se at 2.454", "bader_charge_e": 0.84}]}, "structure_r2SCAN": {"space_group": "P3m1 (156)", "cell_ang": [[4.007, 0.0, 0.0], [2.003, 3.47, 0.0], [0.0, 0.0, 45.826]], "atoms_ang": ["Zn 0.000 0.000 -0.012", "Se 0.000 0.000 2.442", "Zn 4.007 2.313 3.260", "Se 4.007 2.313 5.713", "Zn 2.003 1.157 6.531", "Se 2.003 1.157 8.985", "Zn 0.000 0.000 9.803", "Se 0.000 0.000 12.257", "Zn 4.007 2.313 13.075", "Se 4.007 2.313 15.528", "Zn 2.003 1.157 16.346", "Se 2.003 1.157 18.800", "Zn 0.000 0.000 19.622", "Se 0.000 0.000 22.082", "Zn 2.003 1.157 22.907", "Se 2.003 1.157 25.365", "Zn 0.000 0.000 26.185", "Se 0.000 0.000 28.638", "Zn 4.007 2.313 29.456", "Se 4.007 2.313 31.910", "Zn 2.003 1.157 32.728", "Se 2.003 1.157 35.181", "Zn 0.000 0.000 35.999", "Se 0.000 0.000 38.453", "Zn 4.007 2.313 39.271", "Se 4.007 2.313 41.725", "Zn 2.003 1.157 42.543", "Se 2.003 1.157 44.996"]}, "run_times": ["r²SCAN relaxation of the perfect crystal, in the DFT code (2 atoms): 9 s on 8 vCPUs (AMD EPYC).", "r²SCAN relaxation of a fault, with single points of it and of the perfect crystal, in the DFT code (28 atoms): 167 s on 16 vCPUs (AMD EPYC).", "HSE06 single points on r²SCAN's structures, in the DFT code (28 atoms): 23 s on one H200.", "PBEsol search for the perfect crystal's volume, in the DFT code (2 atoms): 4 s on 8 vCPUs (AMD EPYC).", "PBEsol single points on r²SCAN's structures, in the DFT code (28 atoms): 54 s on 16 vCPUs (AMD EPYC).", "LDA search for the perfect crystal's volume, in the DFT code (2 atoms): 4 s on 8 vCPUs (AMD EPYC).", "LDA single points on r²SCAN's structures, in the DFT code (28 atoms): 49 s on 16 vCPUs (AMD EPYC).", "TASK single points on r²SCAN's structures, in the DFT code (28 atoms): 146 s on 16 vCPUs (AMD EPYC).", "r²SCAN single points with the RPA's energy, on short unrelaxed cells, in the DFT code (16 atoms): 93 s on one H200."]}